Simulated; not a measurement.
{"formula": "As4Se3", "space_group": "R-3m", "property": "a calculation that gave no result", "of": {"calculation": "the study of a defect", "settings": {"put": "vacancy", "on": "Se", "light": true}}, "method": {"name": "the study of a defect, for the crystal as relaxed in r²SCAN+rVV10", "program": "dft"}, "caution": "The crystal's structure or ground state is in some doubt; see the notes after the results.", "structure": {"cell": {"a": 3.752, "c": 39.502}, "sites": [["As", "6c", 0, 0, 0.1501], ["As", "6c", 0, 0, 0.2891], ["Se", "3a", 0, 0, 0], ["Se", "6c", 0, 0, 0.4146]], "relaxed_in": "r²SCAN+rVV10", "starting_structure": "a calculated one from the Alexandria database"}, "ground_state": {"method": "r²SCAN+rVV10", "program": "dft", "energy_above_hull_meV_per_atom": 34, "magnetic_order": "none"}, "notes_on_the_results": {"notes": ["The crystal has no gap in HSE06, so its defects have no levels.", "The remaining notes are on the crystal's structure and ground state.", "Another structure of this formula, one from the Materials Project in space group Pnma, made of separate As₄Se₃ molecules, lies 14 meV per atom below the crystal.", "The ground state's bands, in r²SCAN+rVV10, touch or overlap only slightly, and that functional can close a real gap."]}, "run_times": {"this_calculation": ["r²SCAN single point, 2 runs (7 atoms): 4 s (100 k-points) and 7 s (256 k-points) on 4 vCPUs (AMD EPYC).", "r²SCAN single point with band energies, 5 runs (7 atoms, 128 k-points): from 8 s (bands at 22 k-points) to 15 s (bands at 89 k-points) on 4 vCPUs (AMD EPYC), summing to 55 s.", "r²SCAN single point with band energies (7 atoms, 128 k-points, bands at 528 k-points): 10 s on 16 vCPUs (AMD EPYC).", "HSE06 single point with band energies, 5 runs (7 atoms, 98 k-points): from 94 s (bands at 6 k-points) to 2.5 min (bands at 11 k-points) on 16 vCPUs (AMD EPYC), summing to 11 min.", "Together these used 3.0 vCPU-hours."]}}